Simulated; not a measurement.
{"title": "A matched pair for the selective deposition of Ru: Ru(chd)(CO)₃, with EtOH as the inhibitor, on TiN(100) and on SiO₂", "precursor": "Ru(chd)(CO)₃ [tricarbonyl(1,3-cyclohexadiene)ruthenium]", "inhibitor": "EtOH [ethanol]", "co-reactant": "H₂ [hydrogen]", "series": ["Selective deposition: each precursor, after EtOH [ethanol], on two surfaces. The first is bare TiN(100), and the second is amorphous SiO₂ with 4.1 OH per nm²", "Selective deposition: Ru(chd)(CO)₃ [tricarbonyl(1,3-cyclohexadiene)ruthenium], after each inhibitor, on two surfaces. The first is bare TiN(100), and the second is amorphous SiO₂ with 4.1 OH per nm²"], "method": "Plane-wave PAW DFT, on periodic slabs. Learned potentials quenched any glass and proposed the poses and paths, and r²SCAN+rVV10 refined the lowest, so it gives the structures, bond lengths and charges. The other functionals' energies are single points on those structures, with hybrids only where the slab has a gap. A lower pose or path may exist, and only a few sorts of first reaction were searched. On a layer those were up to three sorts at what is left of the surface, and one attack on the inhibitor.", "known_errors": "Such calculations failed our test of whether they predict a measured selectivity. A kinetic rule, which we fixed beforehand, turned their energies into a call of growth on one surface, on the other, or with no selectivity. It was right for 22 of 50 published cases (44%), where always saying “no selectivity” is right for 25. Of the 25 selective cases it got 6 and had 3 backwards, and it called 9 of the other 25 selective. Where all the functionals agreed it was right for 19 of 38. On 24 further cases it got 11, as does that same guess. This tests the slabs, the energies and that rule together, and says nothing of any one energy's accuracy. The simpler comparisons of rates that are given here weren't tested themselves, and neither they nor the methods' agreement should be read as a forecast of whether or where a film grows. Each surface is one small, ideal patch, which is taken to stay as it is. A rate is that of the most reactive site that was found, however scarce, so a face with few such sites can seem as reactive as one with many. Steps, grain boundaries, dirt, later reactions, the precursor's decomposition in the gas and the growth of nuclei are left out, so a ratio of first steps' rates isn't a film's selectivity. This method's transition states missed our check against measurements: r²SCAN+rVV10 put 18 of 19, mostly of small molecules on silicon and metals, lower against the gas than experiments do, and was off by 0.38 eV on average (76% of their mean size, or 3.7 decades in a rate at 250 °C), and rev-vdW-DF2 by 0.30 eV (59%). A second check judged r²SCAN+rVV10's mean errors by pass marks that we fixed beforehand. Its measurements are mostly of small molecules, and its desorptions mostly of weakly bound ones, near 200 K. The 55 free-energy barriers to desorption from metals were 22% off, mostly too high, which passes, but is no better than guessing one value for all (rev-vdW-DF2 was 30% off, mostly too low, and misses). Without Au and Ag r²SCAN+rVV10's error is 32%, which would miss. The 31 on bare oxides and graphite were 18% off, which passes (rev-vdW-DF2 was 29% off, and misses). The 20 prefactors of desorption were 1.5 decades off, mostly too high, which only just passes, but is no better than guessing one value for all. The 16 free-energy barriers to a first reaction on metals were 26% off, mostly too low, which misses (rev-vdW-DF2 was 26% off, mostly too low, and misses). The 14 free-energy barriers to a layer's decomposition on metals were 51% off, mostly too high, which misses, and is no better than guessing one value for all (rev-vdW-DF2 was 50% off, and misses). The worst was four times too high, in a perfect layer that left its fragments no free site, and 3 more layers gave no value. The 10 chances that a precursor reacts at a collision were 4.2 decades off, too high in 8, which misses, and is no better than guessing one value for all (rev-vdW-DF2 was 4.0 decades off, too high in 8, and misses). About half of those references are our estimates from the dose that saturates a face, whereas the calculation is for its best site. The 12 chances that H₂ or CH₄ reacts at a collision with a metal were 1.6 decades off, too high in 12, which passes (rev-vdW-DF2 was 1.0 decades off, too high in 10, and passes). The 43 full layers' densities were 27% off, which misses. On metals the outcome was right for 42 of 43 molecules that react on heating, and 18 of 27 that leave whole, which misses. Another 5 of its slowest cases hadn't ended. No rate was checked for a precursor of Mo, Ru or Hf, on a native oxide, or for any precursor on a layer. The SiO₂ slab isn't in its lowest form. The values here count from the slab as it was prepared, unless they say otherwise.", "definitions": "Energies are electronic ones, in eV, with no zero-point term. A binding energy, a top and a reaction energy count from the surface and the molecule apart, and are negative where they lie lower. A reaction's top is its highest saddle, or what stands in for one, and its products may lie higher still. Its barrier is that top above the whole molecule's bound state, as it's given. No barrier was searched between that state and the gas or a path's start, so the desorption barrier is taken as the binding's size. A reaction's values are those of the site where its path was followed, and its product may lie lower at another. A table of the fastest reaction's rates takes each method's own fastest at each temperature. But on a layer each reaction's way in from the gas was followed too, and gives the top where it's the harder step. A layer's loss counts from the intact layer, with any co-reactant apart. It's that of one of the better-held molecules, so a weaker one may go sooner, and the last ones later. A method that has no value for it is given r²SCAN+rVV10's in the fates. Those and the uptakes are a freshly dosed layer's, before any co-reactant. A star marks what is bound to the surface, and ·H a molecule or ligand that has taken up a hydrogen.", "rates": {"about": "Rates are by transition-state theory, from each named method's energies on r²SCAN+rVV10's structures, with a value for each temperature. The spread is the range of the methods' logarithms. rev-vdW-DF2 and optB88-vdW are close kin, so their agreement shows little. Gases are ideal, with their translation, rigid rotation, symmetry number and spin. Calculated vibrations are r²SCAN+rVV10's harmonic ones, of the whole molecule and of the surface's light atoms that it engages. A small imaginary one counts as real, and any under 50 cm⁻¹ is raised to that. Estimated vibrations come from a rule of ours, which turns a gas's rigid motions into soft vibrations and is fitted to calculated ones, so their prefactors are only typical ones. On 919 calculated states, most of them outside that fit, it misses the free energy's thermal part by 12% on average (about 13-fold in a rate at 280 °C), and by far more with bulky ligands, so it's shifted to match a like calculated state where there is one. For a bulky precursor that is bonded or reacting on an insulator's layer, that shift instead comes from fits of ours to how tightly its structure is held, made on about 4,000 calculated states. With each face left out in turn, they miss those states' thermal part by 5% on average (about threefold in a rate at 250 °C). They're less sure in the most crowded states, and at a top that is no saddle. On a conductor's layer the same fits are used, and are less sure, since they were made on insulators. They're corrected there by half of their mean miss on the clean face, for that precursor or else for others. Every site is taken to cover 0.2 nm², to match the calculated one, to ignore its neighbours and to trap each molecule that strikes it while it's empty. Desorption follows from that by detailed balance. “At once” marks a constant over kT/h, about 10¹³ s⁻¹, where this theory fails and no spread is given. A reaction's rate is how fast an unreacted site is converted for good, if that were its only reaction. A product can fall back until its by-product leaves, or until a further step uses it up, which is assumed to take a second. Only the time that a site spends unreacted is counted, so a rate can exceed that step's. A layer's group that leaves as a molecule counts as lost only once it's in the gas. An H atom that splits off an arriving molecule on a metal is assumed not to return. The rate includes the wait for a molecule, so it can't exceed the collisions, and methods that all reach that limit may still differ on the barrier. Tunnelling, other conformers and a weakly bound molecule's free gliding are left out, so the spread isn't the whole error. These are single steps on an ideal face, and not rates of growth.", "celsius": [150, 250, 350], "pressures_Pa": {"precursor": 10, "inhibitor": 100, "co-reactant": 100}}, "surfaces": {"TiN(100)": {"is": "bare TiN(100)", "work_function_eV": {"r²SCAN+rVV10": 2.79}}, "SiO₂": {"is": "amorphous SiO₂ with 4.1 OH per nm²", "note": "This is one patch of 1.5 nm² of one glass, whose sites differ from each other and from other patches'. It has strained small rings, and hollows about 5 Å deep.", "slab's_band_edges_from_the_vacuum_eV": {"r²SCAN+rVV10": {"highest_filled": -8.15, "lowest_empty": -1.93}, "HSE06-D3(BJ)": {"highest_filled": -9.09, "lowest_empty": -1.75}}}}, "precursor_on_the_clean_surfaces": {"SiO₂": {"cell": "1.45 nm², 101 atoms before the gas, 1×1 k-points and 540 eV", "whole_molecule": {"held_by": "2 hydrogen bonds between its O and the face's H", "shortest_distances_Å": {"its O to the face's H": 1.79}, "bader_charge_of_the_bound_molecule_e": 0.03, "binding_energy_eV": {"r²SCAN+rVV10": -0.96, "rev-vdW-DF2": -0.81, "optB88-vdW": -1.17, "HSE06-D3(BJ)": -1.04, "ωB97M-V": -0.96, "spread": "0.36 eV (37%)"}, "vibrations": "calculated", "desorption": {"log10_prefactor_per_second_at_250_C": 19.0, "log10_rate_constant_per_second": {"r²SCAN+rVV10": [8.9, 10.8, 12.1], "rev-vdW-DF2": [10.7, 12.3, "at once"], "optB88-vdW": [6.4, 8.8, 10.4], "HSE06-D3(BJ)": [7.9, 10.1, 11.5], "ωB97M-V": [8.9, 10.8, 12.1], "spread": [4.3, 3.5, null]}}}, "fastest_reaction_by_r²SCAN+rVV10_at_250_C": {"equation": "Ru(chd)(CO)₃ → Ru(chd)(CO)₂* + CO", "doubts": ["Some of these results are doubtful; see the notes after them."], "sort": "loss of its CO to the gas", "lengths_at_its_top_Å": {"Ru–C, parting": 3.04, "Ru–O, forming": 2.7}, "reaction_energy_with_the_by_product_in_the_gas_eV": {"r²SCAN+rVV10": 0.91, "rev-vdW-DF2": 0.96, "optB88-vdW": 0.65, "HSE06-D3(BJ)": 0.76, "ωB97M-V": 0.55, "spread": "0.41 eV (45%)"}, "the_same_with_the_product_settled_to_a_lower_form_which_the_rates_do_not_use_eV": {"r²SCAN+rVV10": 0.72, "rev-vdW-DF2": 0.78, "optB88-vdW": 0.41, "HSE06-D3(BJ)": 0.58, "ωB97M-V": 0.39, "spread": "0.39 eV (54%)"}, "desorption_barrier_of_the_by_product_eV": {"r²SCAN+rVV10": 0.13, "rev-vdW-DF2": 0.11, "optB88-vdW": 0.16, "HSE06-D3(BJ)": 0.14, "ωB97M-V": 0.12, "spread": "0.05 eV (38%)"}, "vibrations": "calculated and estimated", "log10_prefactor_per_second_at_250_C": 14.9, "notes_on_the_results": {"doubts": ["Another proposed path, which might be lower, came to nothing in DFT."]}}, "other_reactions": [{"equation": "O–H* + Ru(chd)(CO)₃ → O–Ru(CO)₃(chd·H)*", "doubts": ["Its top is the highest structure on the lowest way through all that DFT's search calculated, and may be no true saddle."], "r²SCAN+rVV10": {"reaction_energy_eV": -0.69}, "notes_on_the_results": {"doubts": ["At 250 °C its product mostly falls back."]}}]}}, "inhibitor_on_the_clean_surfaces": {"TiN(100)": {"cell": "1.16 nm², 104 atoms before the gas, 3×3 k-points and 540 eV", "whole_molecule": {"held_by": "1 bond between its O and the face's Ti and 1 hydrogen bond between its H and the face's N", "shortest_distances_Å": {"its O to the face's Ti": 2.28, "its H to the face's N": 2.18}, "bader_charge_of_the_bound_molecule_e": -0.03, "binding_energy_eV": {"r²SCAN+rVV10": -0.9, "rev-vdW-DF2": -0.77, "optB88-vdW": -0.86, "spread": "0.13 eV (14%)"}, "vibrations": "calculated", "desorption": {"log10_prefactor_per_second_at_250_C": 16.7, "log10_rate_constant_per_second": {"r²SCAN+rVV10": [7.2, 9.0, 10.2], "rev-vdW-DF2": [8.7, 10.2, 11.2], "optB88-vdW": [7.6, 9.4, 10.5], "spread": [1.5, 1.2, 1.0]}}}, "fastest_reaction_by_r²SCAN+rVV10_at_250_C": {"equation": "EtOH → OEt* + H*, by O–H scission, with the H going to the face's N", "doubts": ["Some of these results are doubtful; see the notes after them."], "sort": "scission of its O–H bond at the face's N", "lengths_at_its_top_Å": {"O–H, parting": 1.27, "H–N, forming": 1.26}, "bader_charge_of_the_gas's_atoms_at_its_end_e": -0.27, "vibrations": "calculated", "log10_prefactor_per_second_at_250_C": 12.6, "notes_on_the_results": {"doubts": ["By r²SCAN+rVV10 at 250 °C its H could return within a second, so its rate holds only if that H is carried off."]}}, "other_reactions": [{"equation": "EtOH → C₂H₅O* + H*, by C–H scission, with the H going to the face's N", "notes_on_the_results": {"doubts": ["At 250 °C its product mostly falls back."]}}, {"equation": "EtOH → C₂H₅O* + H*, by C–H scission, on the face's metal atoms"}]}, "SiO₂": {"cell": "1.45 nm², 101 atoms before the gas, 1×1 k-points and 540 eV", "whole_molecule": {"held_by": "1 hydrogen bond between its O and the face's H and 1 hydrogen bond between its H and the face's O", "shortest_distances_Å": {"its O to the face's H": 1.59, "its H to the face's O": 1.91}, "bader_charge_of_the_bound_molecule_e": 0.04, "binding_energy_eV": {"r²SCAN+rVV10": -1.0, "rev-vdW-DF2": -0.98, "optB88-vdW": -1.11, "HSE06-D3(BJ)": -1.01, "ωB97M-V": -0.96, "spread": "0.15 eV (15%)"}, "vibrations": "calculated", "desorption": {"log10_prefactor_per_second_at_250_C": 17.0, "log10_rate_constant_per_second": {"r²SCAN+rVV10": [6.3, 8.3, 9.7], "rev-vdW-DF2": [6.5, 8.5, 9.9], "optB88-vdW": [5.0, 7.3, 8.8], "HSE06-D3(BJ)": [6.1, 8.2, 9.6], "ωB97M-V": [6.7, 8.7, 10.0], "spread": [1.7, 1.4, 1.2]}}}, "fastest_reaction_by_r²SCAN+rVV10_at_250_C": {"equation": "OH* + EtOH → OEt* + H₂O", "doubts": ["Some of these results are doubtful; see the notes after them."], "sort": "condensation of its O–H with the face's O–H group", "lengths_at_its_top_Å": {"O–H, parting": 1.16, "Si–O, forming": 1.79, "H–O, forming": 1.18}, "reaction_energy_with_the_by_product_in_the_gas_eV": {"r²SCAN+rVV10": -0.16, "rev-vdW-DF2": -0.16, "optB88-vdW": -0.21, "HSE06-D3(BJ)": -0.16, "ωB97M-V": -0.19, "spread": "0.05 eV (31%)"}, "desorption_barrier_of_the_by_product_eV": "The products lie under 0.1 eV higher apart than where the path ended, which may be a strained state.", "vibrations": "calculated", "log10_prefactor_per_second_at_250_C": 11.5, "notes_on_the_results": {"doubts": ["A stretch of its way has no located saddle, and a higher one may lie there.", "One of its bonds parts where no saddle was located, so its saddle is that of another stage."]}}, "other_reactions": [{"equation": "EtOH → OEt* + H*, by O–H scission, opening one of the face's Si–O bonds", "notes_on_the_results": {"doubts": ["At 250 °C its product mostly falls back.", "A path with a saddle 0.37 eV lower was passed over, for its poorer product or its other stages."]}}]}}, "inhibitor_layers": {"TiN(100)": {"form": "a layer of C₂H₅O from EtOH, held by O–Ti bonds (EtOH → C₂H₅O* + ½ H₂)", "molecules_in_the_cell": 12, "molecules_per_nm2": 6.7, "bonds_to_the_face": {"O–Ti": {"for_each_molecule": 1.0, "mean_Å": 1.82}}, "share_of_the_face_hidden_from_above": 0.98, "widest_opening_from_above_Å": 0.5, "widest_opening_with_one_missing_Å": 2.6, "energy_of_adding_the_first_eV": {"r²SCAN+rVV10": -1.43, "rev-vdW-DF2": -1.22, "optB88-vdW": -1.38, "spread": "0.21 eV (15%)"}, "loss_by_heat": {"equation": "C₂H₅O* → C₂H₅* + O*", "doubts": ["Some of these results are doubtful; see the notes after them."], "reaction_energy_eV": {"r²SCAN+rVV10": 0.72, "rev-vdW-DF2": 0.97, "optB88-vdW": 0.84, "spread": "0.25 eV (35%)"}, "vibrations": "calculated and estimated", "log10_rate_of_crossing_its_top_per_molecule_per_second": {"r²SCAN+rVV10": [-9.0, -4.7, -1.7], "rev-vdW-DF2": [-9.2, -4.8, -1.8], "optB88-vdW": [-8.1, -3.9, -1.1], "spread": [1.1, 0.9, 0.7]}, "notes_on_the_results": {"doubts": ["By r²SCAN+rVV10 at 250 °C its product mostly falls back, so its rate of crossing is an upper limit on its decomposing by this path.", "In C₂H₅O* → C₂H₅* + O* nothing was followed to the gas. Its products lie where the path ended, which may be far above their lowest places. So the molecule may decompose nearly as fast as it crosses that top."]}}, "loss_by_H₂": {"equation": "C₂H₅O* + H₂ → EtOH + H*", "note": "In r²SCAN+rVV10 its top is crossed far faster than this, and the rate is set by the escape of what leaves.", "reaction_energy_with_the_by_product_adsorbed_eV": {"r²SCAN+rVV10": 0.4, "rev-vdW-DF2": 0.48, "optB88-vdW": 0.53, "spread": "0.13 eV (32%)"}, "reaction_energy_with_the_by_product_in_the_gas_eV": {"r²SCAN+rVV10": 2.13, "rev-vdW-DF2": 2.01, "optB88-vdW": 2.23, "spread": "0.22 eV (10%)"}, "vibrations": "calculated", "log10_rate_per_molecule_per_second": {"rev-vdW-DF2": [-15.9, -11.3, -8.1], "optB88-vdW": [-18.5, -13.4, -9.9]}}}, "SiO₂": {"form": "a layer of C₂H₅O from EtOH, held by O–Si bonds, in place of some of the face's OH (EtOH + OH* → C₂H₅O* + H₂O)", "molecules_in_the_cell": 5, "molecules_per_nm2": 3.4, "height_Å": 2.1, "bonds_to_the_face": {"O–Si": {"for_each_molecule": 1.0, "mean_Å": 1.61}}, "hydrogen_bonds": {"the face's O–H to its O": {"for_each_molecule": 0.2, "mean_Å": 2.04}}, "share_of_the_face_hidden_from_above": 0.62, "widest_opening_from_above_Å": 4.2, "widest_opening_with_one_missing_Å": 4.8, "face's_protons_left_in_the_cell": {"O–H": 1}, "energy_of_adding_the_first_eV": {"r²SCAN+rVV10": -0.2, "rev-vdW-DF2": -0.21, "optB88-vdW": -0.29, "HSE06-D3(BJ)": -0.23, "ωB97M-V": -0.24, "spread": "0.09 eV (45%)"}, "loss_by_heat": {"equation": "C₂H₅O* + H* → EtOH", "doubts": ["Some of these results are doubtful; see the notes after them."], "reaction_energy_with_the_by_product_in_the_gas_eV": {"r²SCAN+rVV10": 2.22, "rev-vdW-DF2": 2.04, "optB88-vdW": 2.22, "HSE06-D3(BJ)": 2.13, "ωB97M-V": 2.23, "spread": "0.19 eV (9%)"}, "vibrations": "calculated", "log10_rate_per_molecule_per_second": {"r²SCAN+rVV10": [-8.2, -3.4, -0.4], "rev-vdW-DF2": [-6.0, -1.8, 0.8], "optB88-vdW": [-8.2, -3.4, -0.2], "HSE06-D3(BJ)": [-7.1, -2.7, 0.0], "ωB97M-V": [-8.3, -3.6, -0.7], "spread": [2.3, 1.8, 1.5]}, "notes_on_the_results": {"doubts": ["Another proposed path, which might be lower, came to nothing in DFT.", "The step C₂H₅O* + H* → EtOH uses up a cell's 1 remaining acidic H, so by itself it can take at most 1 of its 5 molecules, and only thins the layer."]}}, "loss_by_H₂": {"equation": "C₂H₅O* + H₂ → EtOH + H*", "doubts": ["Some of these results are doubtful; see the notes after them."], "reaction_energy_with_the_by_product_in_the_gas_eV": {"r²SCAN+rVV10": 1.33, "rev-vdW-DF2": 1.22, "optB88-vdW": 1.37, "HSE06-D3(BJ)": 1.21, "ωB97M-V": 1.31, "spread": "0.16 eV (12%)"}, "vibrations": "calculated", "log10_rate_per_molecule_per_second": {"r²SCAN+rVV10": [-22.4, -17.4, -14.0], "rev-vdW-DF2": [-21.8, -16.9, -13.6], "optB88-vdW": [-22.5, -17.4, -14.0], "HSE06-D3(BJ)": [-22.2, -17.2, -13.8], "ωB97M-V": [-23.6, -18.4, -14.8], "spread": [1.8, 1.5, 1.2]}, "notes_on_the_results": {"doubts": ["One of its bonds parts where no saddle was located, so its saddle is that of another stage."]}}, "notes_on_the_results": {"doubts": ["By r²SCAN+rVV10 this form wouldn't be taken up in 100 s at 100 Pa and then stay for a second, between 100 and 300 °C, so the layer may not form."]}}}, "precursor_on_a_full_layer": {"TiN(100)": {"cell": "1.78 nm², with 256 atoms in the slab and its layer, 2×2 k-points and a cutoff of 540 eV", "not_searched": ["The clean face's reaction Ru(chd)(CO)₃ → C₉H₇O₃Ru* + H*, by C–H scission, with the H going to the face's N wasn't searched here.", "The clean face's reaction Ru(chd)(CO)₃ → RuC₉H₈O₃*, with new covalent bonds wasn't searched here.", "The products of scission of its Ru–CO bond didn't keep their bonds as DFT relaxed them."], "whole_molecule": {"held_by": "no bond or hydrogen bond, going by distances", "shortest_distances_Å": {"its H to an inhibitor's H": 2.18}, "height_of_its_Ru_above_the_undisturbed_layer's_highest_heavy_atom_Å": 3.4, "bader_charge_of_the_bound_molecule_e": -0.01, "binding_energy_eV": {"r²SCAN+rVV10": -0.48, "rev-vdW-DF2": -0.4, "optB88-vdW": -0.61, "spread": "0.21 eV (44%)"}, "vibrations": "estimated", "desorption": {"log10_rate_constant_per_second": {"r²SCAN+rVV10": ["at once", "at once", "at once"], "rev-vdW-DF2": ["at once", "at once", "at once"], "optB88-vdW": [12.2, "at once", "at once"]}}}}, "SiO₂": "It wasn't calculated, since this layer isn't shown to stay at any of these temperatures, by any of the methods."}, "precursor_on_a_layer_with_one_molecule_missing": {"TiN(100)": {"cell": "1.78 nm², with 248 atoms in the slab and its layer, 2×2 k-points and a cutoff of 540 eV", "not_searched": ["The clean face's reaction Ru(chd)(CO)₃ → C₉H₇O₃Ru* + H*, by C–H scission, with the H going to the face's N wasn't searched here.", "The clean face's reaction Ru(chd)(CO)₃ → RuC₉H₈O₃*, with new covalent bonds wasn't searched here.", "The products of scission of one of its C–H bonds on the face's metal atoms didn't keep their bonds as DFT relaxed them."], "whole_molecule": {"held_by": "no bond or hydrogen bond, going by distances", "shortest_distances_Å": {"its H to an inhibitor's H": 2.2}, "height_of_its_Ru_above_the_undisturbed_layer's_highest_heavy_atom_Å": 2.0, "bader_charge_of_the_bound_molecule_e": -0.01, "binding_energy_eV": {"r²SCAN+rVV10": -0.71, "rev-vdW-DF2": -0.56, "optB88-vdW": -0.86, "spread": "0.30 eV (42%)"}, "vibrations": "estimated", "desorption": {"log10_prefactor_per_second_at_250_C": 18.1, "log10_rate_constant_per_second": {"r²SCAN+rVV10": [10.9, 12.3, "at once"], "rev-vdW-DF2": [12.8, "at once", "at once"], "optB88-vdW": [9.2, 10.9, 12.0], "spread": [3.6, null, null]}}}, "fastest_reaction_by_r²SCAN+rVV10_at_250_C": {"equation": "Ru(chd)(CO)₃ → Ru(chd)(CO)₂* + CO*", "doubts": ["Some of these results are doubtful; see the notes after them."], "sort": "scission of its Ru–CO bond", "lengths_at_its_top_Å": {"Ru–C, parting": 2.77}, "reaction_energy_eV": {"r²SCAN+rVV10": 0.59, "rev-vdW-DF2": 1.06, "optB88-vdW": 0.61, "spread": "0.47 eV (80%)"}, "vibrations": "estimated", "log10_prefactor_per_second_at_250_C": 10.8, "notes_on_the_results": {"doubts": ["By r²SCAN+rVV10 at 250 °C its product mostly falls back, so its rate rests on the assumed further step, and would be higher if that is quicker, as when its parts move apart on the metal or one of them desorbs.", "Its saddle wasn't followed down to the reactants and the products."]}}}, "SiO₂": "It wasn't calculated, since this layer isn't shown to stay at any of these temperatures, by any of the methods."}, "comparison": {"about": "These are calculated steps on ideal slabs, and no forecast of whether or where a film grows, even where the methods agree. A rule that we built on such steps called 22 of 50 published cases of selective deposition rightly (44%), where always saying “no selectivity” gets 25. What follows comes from the same states as the rates above. The precursor's uptake is how often an empty site gains it for at least a second. Where the bound molecule stays that long, every collision is assumed to count, less any that a calculated saddle before that state turns back. Otherwise it's the collisions times the chance of its likeliest reaction that leaves its central atom there. It has a range where a product can fall back or carry that atom off, or where the whole molecule, if it ignored its neighbours, would fill most sites but leaves within a second, as the further step that uses that state up takes a second or no time. Where r²SCAN+rVV10 has a by-product leave within that second, its calculated exit is the further step, and gives no range. By our own criterion the inhibitor stays where a lone molecule takes the layer's form within 100 s at 100 Pa, and then can't return to the gas within a second. A form that loses an H to a metal, or an acidic one to a bare metallic nitride's N or a metal's adsorbed O (whose hop to the metal is assumed), stays instead unless it's over 0.2 eV uphill in free energy, with that H adsorbed or gone as H₂ at 0.1 Pa, and always where we lack the H's energy. The layer is then taken to be complete, unless heat removes one of its molecules, or takes one over the top of a scission on a metal (other than a β hydrogen's), within a second, which may only thin it, and the precursor then has no rate. Nor has it where a form that wouldn't last crosses such a top, or loses one of two fragments other than H, sooner than it returns to the gas. Otherwise, where no form stays the surface is taken to be clean, though a few molecules may still break there, and where only another form does, whose layer wasn't calculated, the precursor has no rate. A layer is full by our own cut-off on what a further molecule gains, and a missing molecule's site is as it was before the inhibitor came. Further bonds, cross-links and reactions of a molecule's leftover ligands are left out, and only a few sorts of loss were searched. A form that has given off a by-product is assumed not to return, though on a hydroxylated oxide it might, by taking a neighbouring OH's proton.", "the_inhibitor's_fate": {"TiN(100)": {"r²SCAN+rVV10": ["stays", "stays", "stays"], "rev-vdW-DF2": ["stays", "stays", "stays"], "optB88-vdW": ["stays", "stays", "stays"]}, "SiO₂": {"r²SCAN+rVV10": ["reacts too slowly to stay", "reacts too slowly to stay", "reacts too slowly to stay"], "rev-vdW-DF2": ["reacts too slowly to stay", "reacts too slowly to stay", "reacts too slowly to stay"], "optB88-vdW": ["reacts too slowly to stay", "reacts too slowly to stay", "reacts too slowly to stay"], "HSE06-D3(BJ)": ["reacts too slowly to stay", "reacts too slowly to stay", "reacts too slowly to stay"], "ωB97M-V": ["reacts too slowly to stay", "reacts too slowly to stay", "reacts too slowly to stay"]}}, "log10_of_the_precursor's_uptake_on_TiN(100)_over_that_on_SiO₂": {"without the inhibitor": {"r²SCAN+rVV10": ["3.9 to 11.7", "3.2 to 13.5", "2.7 to 11.9"], "rev-vdW-DF2": ["-1.4 to 12.9", "-1.1 to 12.1", "-1.0 to 9.7"], "optB88-vdW": ["-1.4 to 10.0", "-1.1 to 10.5", "-1.0 to 8.7"], "spread": [4.3, 3.7]}}, "at_250_C": {"the inhibitor": "By r²SCAN+rVV10, on TiN(100) the inhibitor stays, and on SiO₂ it reacts too slowly to stay. On TiN(100) the layer's form lasts only if the H that it loses is carried off. On SiO₂ the inhibitor would react in about 10^2.5 s, so a longer dose or a slightly lower barrier would leave some of it.", "without the inhibitor": "By r²SCAN+rVV10, on TiN(100) the precursor is taken up by reacting (Ru(chd)(CO)₃ → C₉H₇O₃Ru* + H*, by C–H scission, on the face's metal atoms), at about 10^2 s⁻¹, or at about 10^4 s⁻¹ if the product of another path (Ru(chd)(CO)₃ → Ru(chd)(CO)₂* + CO*), which can fall back, is used up at once. On TiN(100) part of that reaction's way has no calculated top, so the rate may be too high. On TiN(100) that holds only if the H that it loses doesn't return. On SiO₂ the precursor is taken up by reacting (Ru(chd)(CO)₃ → Ru(chd)(CO)₂* + CO), at about 10^-9 s⁻¹, or at very roughly 10^-1 s⁻¹ if the product of another path (O–H* + Ru(chd)(CO)₃ → O–Ru(CO)₃(chd·H)*), which can fall back, is used up at once. On SiO₂ that reaction may have an easier way than the one that is given, so the rate may be too low. Its calculated uptake is at least tenfold faster on TiN(100) by r²SCAN+rVV10, but left undecided between the two by rev-vdW-DF2 and optB88-vdW."}}, "run_times": {"about": "Measured hours of all the calculations that this pair draws on, most of which other records share. A card is a GPU.", "programs": ["dft", "dft", "PET-MAD-S 1.6.0", "dft-python", "simple-dftd3 1.7"], "r²SCAN+rVV10": {"core_hours": 2934.94, "card_hours": 0.89}, "rev-vdW-DF2": {"core_hours": 229.23}, "optB88-vdW": {"core_hours": 327.4}, "HSE06-D3(BJ)": {"core_hours": 1.15, "card_hours": 0.16}, "ωB97M-V": {"core_hours": 10.1, "card_hours": 0.31}, "searches, and other runs": {"core_hours": 1183.18, "card_hours": 0.28}}}